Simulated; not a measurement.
{"defect": "Si in place of Hf", "place": "3.2 Å from the electrode's outer plane at interface 1, in the amorphous HfO₂", "stack": "amorphous HfO₂ between Ti₃AlC(001) electrodes", "series": ["Si in place of the oxide's cation, in a stack of amorphous HfO₂ between Ti₃AlC(001) electrodes, by its depth", "Impurities in place of the oxide's cation at interface 1, in a stack of amorphous HfO₂ between Ti₃AlC(001) electrodes, by the element", "Si in place of the oxide's cation at the interface, for amorphous HfO₂ between electrodes, by the electrode"], "model": "The clean cell has 285 atoms and an area of 139 Å², with sides of 11.8 and 11.8 Å. It repeats the electrode and the oxide with no vacuum, so it's a shorted capacitor with two interfaces, whose outer planes of metal are 18.5 Å apart. The electrode is 5 atomic planes of cubic antiperovskite Ti₃AlC(001), ending in its planes of Ti and Al, as a stand-in for TiAlC. It has r²SCAN's lattice. The oxide has its exact formula, with no further oxygen for the electrode. So thin a glass lies partly in layers along the electrodes. The learned potential PET-MAD melted the oxide and cooled it over 19 ps to its bulk's density, with springs that kept the electrode whole and the layers from mixing. r²SCAN took the lowest of 3 such stacks, tried 14 local disturbances on it (none of the last round lowered it by over 0.06 eV), and relaxed its atoms and period. It is one model, and a real interface has many structures. A barrier comes from a straight line through the oxide's inner potentials, extended towards the metal, though in a glass they can bend. ", "method": "Plane-wave PAW DFT, with waves that fade out about a cutoff of 510 eV and end at 561, a shifted 2×2×1 k-mesh and 0.2 eV of Gaussian smearing, extrapolated to none. The meta-GGA r²SCAN relaxed all the atoms. The screened hybrid HSE06, the meta-GGA LAK and the GGA PBEsol are single points on its structures. Each functional's last run had a search for lower electronic states, and a free spin unless a note says otherwise. A hybrid gives the oxide the widest gap of these, and is the least suited to the metal. The learned potential PET-MAD relaxed 17 starts at this site. r²SCAN relaxed 2 of the resulting forms. Before r²SCAN's lowest form was chosen, another learned potential relaxed 64 distortions of the best so far, and r²SCAN relaxed 3 of the new forms that it gave. The lattice is the clean stack's. Every formation energy includes r²SCAN's step to a 4×4×1 mesh, which is −0.00 eV. The oxide's band edges are its bulk's in the same functional, lined up by the potential at its inner atoms. A glass's lie in the tails of its bands. The cell is neutral, so any charge on the defect comes from the electrodes, whose Fermi level sets it. Every value is for this cell's 7.2 × 10¹³ defects per cm², with no correction to a lone defect. Inside the oxide that density favours smaller charges, lowers a positive defect's levels and raises a negative one's. No value has vibrations or temperature.", "known_errors": "Against 10 measured barriers for electrons, in stacks with stoichiometric interfaces, HSE06 was 1.34 eV off on average (42% of their size), mostly too low. That failed our check, as it did no better between like cases than predicting no change. Against 8 measured barriers for electrons, in stacks with oxidised interfaces, HSE06 was 0.80 eV off on average (25% of their size), mostly too low. That failed our check, as it did no better between like cases than predicting no change. A defect's shift of the barrier had the measured sign in 9 of 9 cases in HSE06, as a median over sites, though 7 of those medians were under 0.1 eV. No formation energy or size of a shift was checked. Where this model's barriers differ from a real gate's, a defect inside the oxide can take another charge there, and its energy differs by about its charge times that. In r²SCAN, doubling the cell's area (at one k-point) lowered the formation energies of charged defects inside the oxide by 0.07 to 0.21 eV in HfO₂ (four cases, averaging 3.5% of their mean size) and by 0.4 to 0.5 eV in SiO₂ (three, 23%). It moved two in amorphous Al₂O₃ by −0.1 and +0.7 eV, the second of which had rebuilt the small cell's glass, and two at an interface by up to 0.06 eV. A harder search, from other random starts, agreed within 0.02 eV in 22 of 23 sampled cases, and lowered one O vacancy in a glass by 1.4 eV (23%). Both used only PET-MAD. Further starts from another learned potential lowered 5 of 50 cases by over 0.1 eV, by a median of 0.4 eV (19%) and up to 4.8, and the method says whether this case had those. No search annealed, so a lower form can still be missed, above all in a glass.", "notes": ["The barrier's shift is this form's, and not the defect's in general. In r²SCAN another form, in which no atom has left its site, is 0.42 eV higher, and at this cell's density shifts it by +0.03 eV instead of −0.25.", "In r²SCAN and PBEsol the oxide's inner atoms hold a little charge at the Fermi level, in the tails of the electrode's states or in states of their own.", "With a free spin HSE06 makes a false magnet of this electrode (0.10 μB on its average atom), so its values here have no spin.", "In LAK the spins of far atoms differ from the clean stack's, which adds noise to that energy."], "conventions": "A formation energy exchanges atoms with Si and hcp Hf. A solid element has its r²SCAN structure and no spin, and a hybrid's energy for a metal is a doubtful zero. Edges and peaks count from the Fermi level, and the near atoms' places from the defect, with z rising through the oxide from interface 1 to 2. The barrier runs from the Fermi level to the oxide's conduction edge. The bands' shift fades towards a far electrode because the two are shorted. The barrier's shift follows that of the bands back to the nearer interface, and a positive one raises the electrode's effective work function. A peak is one in the density of Kohn–Sham states on the oxide's atoms near the defect, between −5 and +2.8 eV, and isn't a charge transition level. An orbital of both spins that lay wholly on those atoms would count as two states.", "the_site_in_the_clean_stack_in_r²SCAN": [{"atom": "Hf170", "bonds_angstrom": ["O 2.01", "O 2.09", "O 2.09", "O 2.18", "O 2.27", "Al 3.02"], "bader_charge": 2.38}], "formation_energy_eV": {"HSE06": 3.46, "LAK": 3.83, "r²SCAN": 3.63, "PBEsol": 3.3}, "electron_barrier_of_the_clean_interface_eV": {"HSE06": 1.19, "LAK": 0.94, "r²SCAN": 0.91, "PBEsol": 0.75}, "shift_of_that_barrier_eV": {"HSE06": -0.3, "LAK": -0.25, "r²SCAN": -0.25, "PBEsol": -0.2}, "agreement_of_the_functionals": {"formation_energy": "the same sign in all, with a spread of 0.53 eV, or 15% of its mean size", "shift_of_the_barrier": "the same sign in all, with a spread of 0.10 eV, or 40% of its mean size"}, "relaxed_structure": {"r²SCAN": {"bonds_angstrom": {"Si286": {"O269": 1.61, "O201": 1.62, "O117": 1.65, "O179": 1.66}}, "broken_bonds_angstrom": {"Hf264–O269": 3.39}, "largest_move_of_a_host_atom_angstrom": {"within 5 Å": 0.73, "beyond": 0.18}, "near_atoms_angstrom": {"Si286": [0.0, 0.0, 0.0], "O269": [1.48, -0.56, -0.29], "O201": [-0.46, 1.47, 0.5], "O117": [-0.23, -0.91, 1.36], "O179": [-1.24, -0.44, -1.02], "Hf108": [1.26, -2.44, 1.09], "Hf239": [-1.01, 0.31, 2.8], "O270": [-2.59, 0.3, 1.55], "Hf137": [-2.89, 1.05, -0.38], "O110": [-0.51, -3.22, 0.05], "O245": [0.75, 1.44, 2.85], "Hf113": [-2.28, -2.44, -0.67], "O145": [1.45, 2.82, -1.32], "Ti88": [-1.36, -0.55, -3.2], "Hf111": [0.27, 3.14, 1.58], "Hf142": [3.03, -1.44, -1.48], "O237": [-2.05, 2.69, -1.42]}}}, "other_minima_without_the_electronic_search": {"r²SCAN": [{"eV_higher": 0.42, "bonded_to": "three O"}, {"eV_higher": 0.56, "bonded_to": "three O"}]}, "electrons": {"HSE06": {"oxide_edges_nearest_the_defect_in_the_clean_stack_eV": {"valence": -4.39, "conduction": 1.17}, "those_edges_as_the_layer_of_defects_shifts_them_eV": {"valence": -4.59, "conduction": 0.96}, "peaks_that_it_adds_in_that_gap": "none found", "bader_electrons_gained_by_the_electrode": -0.21, "bader_charges": {"Si286": 3.29, "O269": -1.57, "O201": -1.56, "O117": -1.53, "O179": -1.62}, "their_changes_from_the_clean_stack": {"O269": -0.2, "O201": -0.18, "O117": -0.17, "O179": -0.15}, "shift_of_the_oxide's_bands_eV_by_distance_from_that_interface": {"4 Å": -0.19, "7 Å": -0.2, "10 Å": -0.16, "12 Å": -0.1, "15 Å": -0.05}}, "LAK": {"oxide_edges_nearest_the_defect_in_the_clean_stack_eV": {"valence": -3.67, "conduction": 0.91}, "those_edges_as_the_layer_of_defects_shifts_them_eV": {"valence": -3.85, "conduction": 0.74}, "peaks_that_it_adds_in_that_gap": "none found", "bader_electrons_gained_by_the_electrode": -0.25, "bader_charges": {"Si286": 3.34, "O269": -1.58, "O201": -1.57, "O117": -1.54, "O179": -1.61}, "their_changes_from_the_clean_stack": {"O269": -0.22, "O201": -0.19, "O117": -0.18, "O179": -0.17}, "spin_on_the_near_atoms_muB": 0.03, "shift_of_the_oxide's_bands_eV_by_distance_from_that_interface": {"4 Å": -0.17, "7 Å": -0.17, "10 Å": -0.14, "12 Å": -0.09, "15 Å": -0.04}}, "r²SCAN": {"oxide_edges_nearest_the_defect_in_the_clean_stack_eV": {"valence": -3.56, "conduction": 0.88}, "those_edges_as_the_layer_of_defects_shifts_them_eV": {"valence": -3.73, "conduction": 0.71}, "peaks_that_it_adds_in_that_gap": "none found", "bader_electrons_gained_by_the_electrode": -0.19, "bader_charges": {"Si286": 3.31, "O269": -1.56, "O201": -1.55, "O117": -1.52, "O179": -1.6}, "their_changes_from_the_clean_stack": {"O269": -0.22, "O201": -0.2, "O117": -0.19, "O179": -0.17}, "spin_on_the_near_atoms_muB": 0.01, "shift_of_the_oxide's_bands_eV_by_distance_from_that_interface": {"4 Å": -0.17, "7 Å": -0.17, "10 Å": -0.13, "12 Å": -0.09, "15 Å": -0.04}}, "PBEsol": {"oxide_edges_nearest_the_defect_in_the_clean_stack_eV": {"valence": -3.16, "conduction": 0.73}, "those_edges_as_the_layer_of_defects_shifts_them_eV": {"valence": -3.3, "conduction": 0.59}, "peaks_that_it_adds_in_that_gap": "none found", "bader_electrons_gained_by_the_electrode": -0.15, "bader_charges": {"Si286": 3.21, "O269": -1.51, "O201": -1.5, "O117": -1.48, "O179": -1.56}, "their_changes_from_the_clean_stack": {"O269": -0.22, "O201": -0.2, "O117": -0.2, "O179": -0.18}, "spin_on_the_near_atoms_muB": 0.0, "shift_of_the_oxide's_bands_eV_by_distance_from_that_interface": {"4 Å": -0.14, "7 Å": -0.14, "10 Å": -0.11, "12 Å": -0.07, "15 Å": -0.03}}}, "run_times": ["search of the defect's forms with the learned potential PET-MAD (285 atoms): 278 s on 16 vCPUs (AMD EPYC).", "relaxation with r²SCAN (285 atoms): 162 s on 16 vCPUs (AMD EPYC).", "single point with r²SCAN, 2 runs (285 atoms): 2,310 to 3,974 s each on 32 vCPUs (AMD EPYC).", "relaxation with r²SCAN, 5 runs (285 atoms): 1,094 to 3,268 s each on 32 vCPUs (AMD EPYC, AMD EPYC 9755, Intel Xeon).", "relaxations with a learned potential, and not DFT (285 atoms): 11 s on one shared H100.", "relaxation with r²SCAN (285 atoms): 54 s on one H100.", "single point with r²SCAN, 2 runs (285 atoms): 108 to 145 s each on one H100.", "single point with r²SCAN (285 atoms): 148 s on one H200.", "single point with HSE06, 2 runs (285 atoms): 116 to 978 s each on one H200.", "single point with HSE06 (285 atoms): 112 s on one H100.", "single point with LAK (285 atoms): 3,416 s on 32 vCPUs (AMD EPYC).", "single point with LAK (285 atoms): 130 s on one H100.", "single point with PBEsol (285 atoms): 959 s on 32 vCPUs (Intel Xeon).", "single point with PBEsol (285 atoms): 44 s on one H100."]}